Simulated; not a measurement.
{"formula": "LiDyTe2", "space_group": "P-3m1", "property": "electric field gradients and quadrupole couplings", "method": {"name": "r²SCAN+rVV10", "program": "our DFT code", "known_error": "In our tests on 74 crystals, 83 quadrupole couplings of various elements lay typically 10% from the measured ones, and within 25% four times in five, though small ones can be far off."}, "notes": ["The gradients are for atoms at rest. Vzz is the tensor's principal value of largest size.", "Spin–orbit coupling is left out, which can move the gradients at and beside Te. In our tests it moved some heavy elements' by next to nothing, and Bi's in Bi₂Se₃ by over half.", "The remaining notes are on the crystal's structure and ground state.", "Dy is calculated as trivalent, with its 4f electrons held in the core, so their moment and levels are left out. Its PAW file is pslibrary's, regenerated with an added f projector that was set by agreement with VASP.", "Without spin–orbit coupling, a narrow gap in r²SCAN+rVV10 of a compound of Sb, Te, Hg or Tl can be too wide as well as too narrow.", "With spin–orbit coupling a gap in r²SCAN+rVV10 is usually too narrow, so it needn't be nearer the real one than the gap without.", "The ground state's values with spin–orbit coupling are our DFT code's without it, plus the changes that VASP finds in r²SCAN, since our DFT code can't add it with our PAW files that hold 4f electrons in the core."], "caution": "The crystal's structure or ground state is in some doubt; see the notes after the results.", "values": {"sites": {"Li": {"Vzz_1e21_V_per_m2": 0.0}, "Dy": {"Vzz_1e21_V_per_m2": null}, "Te": {"Vzz_1e21_V_per_m2": 1.52, "asymmetry": 0.0}}}, "structure": {"cell": {"a": 4.272, "c": 7.109}, "sites": [["Li", "1a", 0, 0, 0], ["Dy", "1b", 0, 0, 0.5], ["Te", "2d", "1/3", "2/3", 0.2439]], "relaxed_in": "r²SCAN+rVV10", "starting_structure": "a calculated one from the Alexandria database"}, "ground_state": {"method": "r²SCAN+rVV10", "program": "our DFT code", "energy_above_hull_meV_per_atom": 0, "magnetic_order_without_4f_moments": "none"}, "notes_on_the_results": {"notes": ["In 10²¹ V/m², Vzz comes out as −3.54 (asymmetry 0.00) at Dy. That isn't given as a value, since the 4f electrons are frozen as a round shell, which leaves out their own gradient.", "At Li, Vzz is under 0.005 in size, and is counted as zero.", "The remaining notes are on the crystal's structure and ground state.", "The ground state's band edges weren't searched for again with spin–orbit coupling, so its gap with that may be too wide."]}, "run_times": {"this_property": ["Our DFT code, r²SCAN+rVV10 single point with electric field gradients (4 atoms, 450 k-points): 6 s on 4 vCPUs (Intel Xeon)."]}}